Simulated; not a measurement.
{"formula": "MgZn2S3", "space_group": "Imm2", "property": "point defect", "of": {"defect": "Eu on Zn's site"}, "method": {"name": "HSE06 supercell at one k-point, with the atoms held where r²SCAN left them after a search in PBEsol, and corrected for its size", "program": "VASP 6.6.1, with our DFT code for the band gap and the permittivities, and pydefect 0.10.1 for the correction", "known_error": "Levels of a 4f shell weren't checked against measurement, but in r²SCAN Eu's lay 1.1 and 2.9 eV nearer the valence band, in two crystals, than an empirical model of spectra puts them."}, "notes": ["Charges from +3 to −1 were calculated, in a supercell of 48 atoms whose images lie 9.5 Å apart. There, at one mean-value k-point, away from Γ, VASP relaxed 18 defect structures with PBEsol, and then, with r²SCAN, the best at each charge that the defect held. A relaxation stops, often at its first step in the second functional, once it is predicted to gain under 4 meV more in the first or 8 meV in the second, and that gain is counted. One that runs out of steps may have up to 50 meV left. The size correction (after Kumagai and Oba) uses a static permittivity of 7.7 to 7.9 by axis.", "Where Eu has a partly filled d or f shell, its levels are less sure, since its structures and spins come from semilocal functionals, and a hybrid too can misplace such a shell. Spin–orbit coupling is left out, though it is strong in the f shell of Eu.", "Each charge's spin was set by Hund's rule. Only the nearest neighbours are listed, so longer bonds may be left out.", "The remaining notes are on the crystal's structure and ground state.", "The gap in r²SCAN is typically 20 to 30% too narrow, by our tests."], "caution": "Some of these results are doubtful; see the notes after them.", "values": {"host_band_gap_eV": 3.69, "stable_charges": [1, 0], "transition_levels": [{"charges": "+1/0", "above_valence_band_eV": 0.92, "below_conduction_band_eV": 2.77}]}, "structure": {"cell": {"a": 3.869, "b": 11.63, "c": 5.489}, "sites": [["Mg", "2a", 0, 0, 0], ["Zn", "4d", 0, 0.3315, 0.001], ["S", "2b", 0, 0.5, 0.2335], ["S", "4d", 0, 0.1716, 0.2585]], "relaxed_in": "r²SCAN", "starting_structure": "a calculated one from the Alexandria database"}, "ground_state": {"method": "r²SCAN", "program": "our DFT code", "energy_above_hull_meV_per_atom": 21, "magnetic_order": "none"}, "notes_on_the_results": {"notes": ["VASP then ran HSE06 on two of the defect's structures and on the perfect cell, with the atoms held. Those are the states that were stable in r²SCAN or might become so, with any other spin that lay lowest in PBEsol but that neither of the two could hold, and the hybrid hasn't tested any other charge. The valence-band top is the perfect cell's highest level, moved by r²SCAN's step from its k-point to the true top, and the gap of 3.7 eV is HSE06's by our DFT code.", "As the Fermi level rises through the gap, the defect's charge goes from +1 to 0. (+1/0) lies 0.92 eV above the valence-band top and 2.77 eV below the conduction-band bottom. No negative state was found to be stable in the gap.", "Counting from the valence-band top, the study from r²SCAN's energies, in the same gap, has (+1/0) at 1.08 eV.", "At a charge of +1, with six unpaired electrons and 98% of the atoms' spin on one Eu, it has 4 S at 2.66 Å, where Zn had 4 S at 2.34 Å. At a charge of 0, with seven unpaired electrons and 99% of the atoms' spin on one Eu, it has 4 S at 2.72 Å, where Zn had 4 S at 2.34 Å.", "HSE06 often makes so wide a gap too narrow, by a few tenths of an eV or, in the widest, by over 2 eV, so levels may lie further from one edge or both than is given, and one just inside the true gap may be missed.", "Another form of this crystal is 4 meV per atom lower, so this one may be unstable to a distortion that this supercell can't hold."]}, "run_times": {"this_property": ["Our DFT code, r²SCAN single point (6 atoms, 72 k-points): 8 s on 4 vCPUs (AMD EPYC).", "Our DFT code, HSE06 single point (6 atoms, 48 k-points): 18 s on 16 vCPUs (AMD EPYC).", "Our DFT code, r²SCAN single point with band energies (6 atoms, 144 k-points, bands at 4 k-points): 8 s on 4 vCPUs (AMD EPYC).", "Our DFT code, r²SCAN DFPT Γ-point phonons, permittivity and Born charges with their ground state (6 atoms, 72 k-points, further k-points of its own for the field's response): 30 s on 4 vCPUs (AMD EPYC).", "pydefect, finite-size charge corrections, 19 runs: 1 to 3 s each on 4 vCPUs, summing to 39 s.", "Its runs, timed or not, include those on the perfect crystal, and the semilocal search for the defect's structures."]}}